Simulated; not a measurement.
{"formula": "Ag6HgF8", "space_group": "R-3", "property": "effective masses", "method": {"name": "r²SCAN without spin–orbit coupling or phonons, as the bare bands' conductivity masses, averaged over each edge's carriers at 300 K", "program": "The DFT code and BoltzTraP2 26.3.1"}, "notes": ["A carrier's mass is the harmonic mean over directions.", "The distance to the next band is the least at one k-point, among the states within 0.1 eV of the edge.", "Spin–orbit coupling on its heavy atoms can change the masses markedly.", "Coordinates of k are in the reciprocal axes of the conventional cell.", "The remaining notes are on the crystal's structure and ground state.", "r²SCAN puts Cu's and Ag's filled d levels too high, so such a compound's gap is typically 1 to 2 eV too narrow, and can close."], "caution": "Some of these results are doubtful; see the notes after them.", "values": {"electron_mass_mₑ": 0.44, "electron_masses_by_direction_mₑ": {"in the ab plane": 0.4, "along c": 0.55}, "electron_density_of_states_mass_mₑ": 0.44, "effective_density_of_conduction_states_at_300_K_per_cm3": 7.2e+18, "conduction_bottom_at": "Γ", "distance_to_the_next_conduction_band_eV": 3.89, "hole_mass_mₑ": 11, "hole_masses_by_direction_mₑ": {"in the ab plane": 8.2, "along c": 27}, "hole_density_of_states_mass_mₑ": 22, "effective_density_of_valence_states_at_300_K_per_cm3": 2.6e+21, "valence_top_at": "near k = (0.44, −0.14, 0.33)", "distance_to_the_next_valence_band_eV": 0.0}, "structure": {"cell": {"a": 9.844, "c": 7.867}, "sites": [["Ag", "18f", 0.015, 0.2332, 0.6511], ["Hg", "3a", 0, 0, 0], ["F", "6c", 0, 0, 0.3254], ["F", "18f", 0.0487, 0.2441, 0.1152]], "relaxed_in": "r²SCAN", "starting_structure": "a calculated one from the Alexandria database"}, "ground_state": {"method": "r²SCAN", "program": "dft", "energy_above_hull_meV_per_atom": 52, "magnetic_order": "none"}, "notes_on_the_results": {"notes": ["The gap of these bands, 0.37 eV, is well under HSE06's with spin–orbit coupling, 1.52, so their edges may be other states than the real ones, or have other shapes."], "on_the_method": {"known_error": "We have no test on bands as narrow as its holes', whose masses depend strongly on the functional, and whose real carriers often hop as small polarons."}}, "run_times": {"this_property": ["r²SCAN single point with band energies, 5 runs (15 atoms, 100 k-points): from 14 s (bands at 249 k-points) to 31 s (bands at 298 k-points) on 16 vCPUs, summing to 1.8 min.", "r²SCAN single point with band energies (15 atoms, 100 k-points, bands at 1 k-point): 16 s on 4 vCPUs (Intel Xeon).", "BoltzTraP2, band interpolation and Boltzmann transport (15 atoms, 8 bands, 557 irreducible k-points): 6 s on 4 vCPUs (AMD EPYC).", "Together these used 30 vCPU-minutes."]}}